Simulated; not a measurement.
{"formula": "Y2NiS", "space_group": "Cmcm", "property": "orbital make-up of the electronic states", "method": {"name": "r²SCAN, with Löwdin's projections of the states", "program": "our DFT code", "known_error": "In our tests on 61 crystals, our DFT code and VASP agreed within 0.05 eV on a centre and 1 point on a share nine times in ten, but another choice of orbitals often changes a share by 10 to 60% of itself, and typically moves a centre by 0.1 eV, or by 0.3 for an early metal's d and 0.7 for a metal's p."}, "notes": ["Our DFT code projects the states on free atoms' orbitals, made orthogonal by Löwdin's method, and our own script averages over energy, so counts and shares are approximate.", "A shell's centre is the mean energy of the middle 80% of its filled states, over all its element's atoms, and its marks are the means around their 10% and 90% points. Its count includes its share of the bonds, so a formally empty shell has one too.", "Energies are from the Fermi level, and states are counted down to −12 eV, or −17 for Y 4d and S 3p. A shell may have gaps between its marks, so its centre is a mean and needn't be a level. Weight in a distant band can pull a mark far out, and the centre too.", "Densities of states are of both spins, and are converged to about 5%, except beside narrow peaks and in dips. Those at the Fermi level are averaged over about 0.1 eV, so beside a steep edge they take in its tail.", "The rest of the states lies in shells that aren't named, such as most elements' outer s, or in no orbital, as between the atoms. Most metals' empty p shells aren't projected on, so their neighbours' counts and shares take in part of that weight.", "The d shell of Y is wide enough to take in part of the neighbours' states, so its weight in the filled states and at the Fermi level can be too high."], "structure": {"cell": {"a": 3.836, "b": 22.123, "c": 3.937}, "sites": [["Y", "4c", 0, 0.0665, 0.25], ["Y", "4c", 0, 0.3162, 0.25], ["Ni", "4c", 0, 0.4665, 0.25], ["S", "4c", 0, 0.1921, 0.25]], "relaxed_in": "r²SCAN", "starting_structure": "a calculated one from the Alexandria database"}, "values": {"filled_shells": {"Y 4d": {"electrons_per_atom": 2.1, "centre_eV": -2.7, "lower_mark_eV": -7.8, "upper_mark_eV": -0.3}, "Ni 3d": {"electrons_per_atom": 8.9, "centre_eV": -1.86, "lower_mark_eV": -2.7, "upper_mark_eV": -1.0}, "S 3p": {"electrons_per_atom": 4.6, "centre_eV": -5.26, "lower_mark_eV": -6.3, "upper_mark_eV": -4.3}}, "states_at_the_fermi_level_per_eV_per_atom": 0.65, "mean_states_per_eV_per_atom_in_ranges_from_the_fermi_level": {"−1.5 to 0 eV": 0.91, "−0.3 to 0 eV": 0.65, "0 to 0.3 eV": 0.68, "0 to 1.5 eV": 0.7}, "shares_at_the_fermi_level_percent": {"Y 4d": 59, "Ni 3d": 21, "S 3p": 3, "the rest": 17}, "states_at_the_fermi_level_per_eV_per_atom_of_its_element": {"Y 4d": 0.77, "Ni 3d": 0.56, "S 3p": 0.065}}, "ground_state": {"method": "r²SCAN", "program": "our DFT code", "energy_above_hull_meV_per_atom": 11, "magnetic_order": "none"}, "notes_on_the_results": {"notes": ["Within 1.5 eV of the Fermi level the density of states, per eV and atom and averaged over about 0.1 eV, is highest (2.08) at −1.45 eV. It stays above half of that from −1.73 to −1.02 eV, which reaches beyond those 1.5 eV. Within 1.5 eV of the Fermi level it is lowest (0.24) at −0.85 eV."]}, "run_times": {"this_property": ["Our DFT code, r²SCAN single point with density of states (8 atoms, 9×9×9 k-mesh, 17×17×17 k-mesh for the density of states): 40 s on 16 vCPUs (AMD EPYC)."]}}